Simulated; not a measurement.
{"formula": "LaZn3As3", "space_group": "Pnma", "property": "point defect", "of": {"defect": "interstitial La"}, "method": {"name": "HSE06 supercell at one k-point, with the atoms held where r²SCAN left them after a search in PBEsol, and corrected for its size", "program": "VASP 6.6.1, with our DFT code for the band gap and the permittivities, and pydefect 0.10.1 for the correction"}, "notes": ["Charges from +3 to +1 were calculated, in a supercell of 84 atoms whose images lie 11.6 Å apart. There, at one mean-value k-point, away from Γ, VASP relaxed nine defect structures with PBEsol, and then, with r²SCAN, the best at each charge that the defect held. A relaxation stops, often at its first step in the second functional, once it is predicted to gain under 4 meV more in the first or 8 meV in the second, and that gain is counted. One that runs out of steps may have up to 50 meV left. The size correction (after Kumagai and Oba) uses a static permittivity of 23 to 32 by axis, from our DFT code's perturbation theory with r²SCAN. That functional gives this crystal a direct gap of only 0.50 eV, so the permittivity is a rough one, from a coarse k-mesh that avoids the points of high symmetry.", "Only its likeliest places were calculated, so a lower one may have been missed. Only the nearest neighbours are listed, so longer bonds may be left out.", "A shallow level's depth isn't the hybrid's own, since the model takes its mass and permittivity from the study in r²SCAN."], "caution": "Some of these results are doubtful; see the notes after them.", "values": {"host_band_gap_eV": 0.44, "stable_charges": [3, 2, 1, 0], "further_charges_may_be_stable": true, "transition_levels": [{"charges": "+3/+2", "above_valence_band_eV": 0.39, "below_conduction_band_eV": 0.05, "kind": "shallow donor"}, {"charges": "+2/+1", "above_valence_band_eV": 0.42, "below_conduction_band_eV": 0.02, "kind": "shallow donor"}, {"charges": "+1/0", "above_valence_band_eV": 0.44, "below_conduction_band_eV": 0.0, "kind": "shallow donor"}]}, "structure": {"cell": {"a": 12.613, "b": 4.1, "c": 11.563}, "sites": [["La", "4c", 0.1622, 0.25, 0.0602], ["Zn", "4c", 0.0511, 0.25, 0.7655], ["Zn", "4c", 0.2211, 0.25, 0.3485], ["Zn", "4c", 0.4339, 0.25, 0.9643], ["As", "4c", 0.138, 0.25, 0.5664], ["As", "4c", 0.3543, 0.25, 0.7634], ["As", "4c", 0.4139, 0.25, 0.382]], "relaxed_in": "r²SCAN", "starting_structure": "a measured one from the Crystallography Open Database"}, "ground_state": {"method": "r²SCAN", "program": "our DFT code", "energy_above_hull_meV_per_atom": 0, "magnetic_order": "none"}, "notes_on_the_results": {"notes": ["VASP then ran HSE06 on three of the defect's structures and on the perfect cell, with the atoms held. Those are the states that were stable in r²SCAN or might become so, with any other spin that lay lowest in PBEsol but that neither of the two could hold, and the hybrid hasn't tested any other charge. The valence-band top is the perfect cell's highest level, moved by r²SCAN's step from its k-point to the true top, and the gap of 0.4 eV is HSE06's by our DFT code.", "As the Fermi level rises through the gap, the defect's charge goes from +3 to +2, then +1, then 0. (+3/+2) is shallow: no deeper state of its electron was found, and a hydrogen-like model with a calculated band mass of 0.35 free-electron masses binds it by roughly 0.053 eV. (+2/+1) is shallow: no deeper state of its electron was found, and a hydrogen-like model with a calculated band mass of 0.35 free-electron masses binds it by roughly 0.024 eV. (+1/0) is shallow: no supercell had that charge, and a hydrogen-like model with a calculated band mass of 0.35 free-electron masses binds it by under 0.01 eV. No negative state was found to be stable in the gap.", "Counting from the valence-band top, the study from r²SCAN's energies, in the same gap, has (+3/+2) shallow, about 0.053 eV from the conduction-band bottom by a hydrogen-like model; (+2/+1) shallow, about 0.024 eV from the conduction-band bottom by a hydrogen-like model; (+1/0) shallow, under 0.01 eV from the conduction-band bottom by a hydrogen-like model.", "At a charge of +3, it has 6 As at 2.84 to 3.28 Å and 6 Zn at 2.95 to 3.10 Å, and one Zn atom has moved 1.4 Å away from it.", "Where La has a partly filled d or f shell, its levels are less sure, since its structures and spins come from semilocal functionals, and a hybrid too can misplace such a shell. Much of the conduction-band bottom lies on La, whose 4f levels r²SCAN misplaces, so the defect's levels are less sure than usual. No run was made at a charge of 0, so a deeper state there isn't ruled out. No run was made at a negative charge, since the search stops where PBEsol shows no level of the defect's own for more electrons, so such a state isn't ruled out.", "These further numbers aren't settled. Another state at a charge of +2 isn't counted, since some of the charge is in a band. If it is counted, then by HSE06's own states, at +3 and +2, (+3/+2) lies 0.17 eV inside the conduction band. The energy of so spread an electron depends on the cell. At its one k-point, the perfect crystal's lowest empty level lies 0.56 eV above the conduction-band bottom, and the electron gains up to 0.07 eV by exchange with itself.", "Another form of this crystal is 3 meV per atom lower, so this one may be unstable to a distortion that this supercell can't hold.", "The remaining notes are on the crystal's structure and ground state.", "In r²SCAN, a gap as narrow as this crystal's is often half the real one, or less."], "on_the_method": {"known_error": "This sort of defect wasn't checked systematically, but donors' levels deeper than 0.1 eV were 0.3 eV from measured ones on average, and anion vacancies' 0.5 eV."}}, "run_times": {"this_property": ["Our DFT code, r²SCAN single point (28 atoms, 20 k-points): 16 s on 4 vCPUs (Intel Xeon 6975P-C).", "Our DFT code, HSE06 single point with band energies (28 atoms, 24 k-points, bands at 1 k-point): 7.1 min on 32 vCPUs (Intel Xeon).", "Our DFT code, r²SCAN single point with band energies (28 atoms, 32 k-points, bands at 4 k-points): 42 s on 4 vCPUs (Intel Xeon).", "Our DFT code, r²SCAN DFPT permittivity and Born charges with their ground state (28 atoms, 12 k-points): 12 min on 16 vCPUs (Intel Xeon).", "Our DFT code, r²SCAN DFPT Γ-point phonons with their ground state (28 atoms, 12 k-points): 39 min on 16 vCPUs (Intel Xeon).", "pydefect, finite-size charge corrections, 15 runs: 2 to 3 s each on 4 vCPUs, summing to 33 s.", "Its runs, timed or not, include those on the perfect crystal, and the semilocal search for the defect's structures."]}}